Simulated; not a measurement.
{"formula": "BaPuCl6", "space_group": "R-3", "property": "magnetic ground state among collinear orders", "method": {"name": "r²SCAN+U (U = 1 eV on Pu)", "program": "dft", "known_error": "Our tests don't give its error for the magnetic order of a compound of Np or Pu, and it can choose the wrong order, or give one to a crystal that really has none."}, "notes": ["The moments are spins alone, and a site's is that within a sphere whose radius is about 0.4 of its atom's shortest bond.", "The values with spin–orbit coupling rest on a further run, with no atom moved and the spins started along c. All the others leave it out. A small change in an actinide's spin doesn't show that the coupling matters little.", "The moments on plutonium are the spins alone, without the orbital moment, which opposes the spin and is usually as large or larger. The real moments on plutonium, and their order, may be quite different, or they may vanish."], "caution": "Some of these results are doubtful; see the notes after them.", "values": {"magnetic_order": "ferromagnetic", "kind_of_order_is_decided_in_this_method": false, "net_moment_μB_per_formula_unit": 4.0, "magnetisation_T": 0.18, "site_moments_μB": {"Pu": 3.87}, "with_spin_orbit": {"sizes_of_spin_moments_μB": {"Pu": 3.68}, "net_spin_moment_μB_per_formula_unit": 3.84}, "without_it_on_the_same_k_points": {"sizes_of_spin_moments_μB": {"Pu": 3.87}, "net_spin_moment_μB_per_formula_unit": 4.0}, "list_of_orders": [{"order": "spins opposed in 2/3 of the Pu–Pu pairs at 6.79 Å and 1/3 at 7.74 Å", "energy_meV_per_magnetic_atom": -0.7}, {"order": "spins opposed in none of the Pu–Pu pairs at 6.79 Å and all at 7.74 Å", "energy_meV_per_magnetic_atom": -0.7}, {"order": "spins opposed in 2/3 of the Pu–Pu pairs at 6.79 Å and 2/3 at 7.74 Å", "energy_meV_per_magnetic_atom": -0.7}, {"order": "parallel spins", "energy_meV_per_magnetic_atom": 0}]}, "structure": {"cell": {"a": 6.787, "c": 20.022}, "sites": [["Ba", "3a", 0, 0, 0], ["Pu", "3b", 0, 0, 0.5], ["Cl", "18f", 0.0086, 0.3785, 0.0886]], "relaxed_in": "r²SCAN+U (U = 1 eV on Pu)", "starting_structure": "a calculated one from the Open Quantum Materials Database"}, "ground_state": {"method": "r²SCAN+U", "program": "dft", "energy_above_hull_meV_per_atom": 24}, "notes_on_the_results": {"notes": ["By their coarse meshes of k-points, the list's energies can be several meV off.", "The lowest orders that were compared lie within 1 meV per magnetic atom of each other, so in this method the crystal would order only below about 10 K, if at all, unless other pairs of spins couple more strongly.", "The magnetic order is undecided, since the lowest states are too close to rank with confidence. One of them has opposed spins and no net moment, and the values are for another.", "This is the lowest state found from four collinear starts. The list's distances and energies, per Pu, are from rougher runs with fewer k-points, on the structure relaxed from parallel spins. With the full k-points, and relaxed only where that promised a gain, the best other state lies 0.1 meV per Pu higher. The gap depends on the order: in r²SCAN+U and on the same k-points, another state, with opposed spins and no net moment, has a gap that is 0.06 eV wider. In the rougher runs, an opposed order at −0.7 meV per Pu has a gap in r²SCAN+U that is 0.13 eV wider than parallel spins'.", "The electrons with a U may settle in several states, and this is the lowest that a search found in this cell."]}}